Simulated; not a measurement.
{"formula": "ScPaS3", "space_group": "Cmcm", "property": "electric field gradients and quadrupole couplings", "method": {"name": "r²SCAN", "program": "dft", "known_error": "In our tests on 74 crystals, none a known magnet or with a U, 83 quadrupole couplings lay typically 10% from the measured ones, but small ones can be far off, and in four salts with nearly degenerate d orbitals Fe's Mössbauer splittings were mostly 1.6 to 3 times too large."}, "notes": ["The gradients are for atoms at rest. Vzz is the tensor's principal value of largest size. A coupling is the size of eQVzz/h, for the isotope's tabulated quadrupole moment Q (Stone, IAEA, INDC(NDS)-0833, 2021). A site's number counts its element's sites in the structure's order.", "Spin–orbit coupling is left out, which can move the gradients at and beside Pa. In our tests it moved some heavy elements' by next to nothing, and Bi's in Bi₂Se₃ by over half.", "The gradients are those of the magnetic state, whose order, uneven filling of the orbitals or slight distortion can give a site a gradient or an asymmetry that the structure's symmetry forbids. Where it makes a site's atoms differ, the largest is given. An NQR line leaves out the hyperfine field of that order, which would split it.", "The remaining notes are on the crystal's structure and ground state.", "Few compounds of Pa have been made, so a missing competing phase is likelier than usual.", "A partly filled 5f shell has several states in r²SCAN, and a calculation can end in one that is up to 0.1 eV per atom above the lowest, with another gap and another ranking of the magnetic orders.", "r²SCAN puts the filled 5f levels of protactinium too high and the empty ones too low, so the real gap may be much wider than r²SCAN's.", "The ground state's two gaps alone don't show whether spin–orbit coupling has inverted the bands.", "r²SCAN can choose the wrong magnetic order, or give one to a crystal that really has none."], "caution": "The crystal's structure or ground state is in some doubt; see the notes after the results.", "values": {"sites": {"Sc": {"Vzz_1e21_V_per_m2": -0.56, "asymmetry": 0.17, "Vzz_axis": "at 13° to its shortest bond (to S)", "isotope": "45Sc", "quadrupole_coupling_size_MHz": 2.95, "highest_NQR_line_MHz": 0.631}, "Pa": {"Vzz_1e21_V_per_m2": null}, "S1": {"Vzz_1e21_V_per_m2": 1.44, "asymmetry": 0.28, "isotope": "33S", "quadrupole_coupling_size_MHz": 2.41, "highest_NQR_line_MHz": 1.22}, "S2": {"Vzz_1e21_V_per_m2": -1.56, "asymmetry": 0.26, "isotope": "33S", "quadrupole_coupling_size_MHz": 2.61, "highest_NQR_line_MHz": 1.32}}}, "structure": {"cell": {"a": 3.746, "b": 12.155, "c": 9.216}, "sites": [["Sc", "4a", 0, 0, 0], ["Pa", "4c", 0, 0.2473, 0.25], ["S", "4c", 0, 0.9159, 0.25], ["S", "8f", 0, 0.359, 0.5625]], "relaxed_in": "r²SCAN", "starting_structure": "a guess, made by putting other elements into another crystal's structure, and relaxing or resizing it with learned potentials"}, "ground_state": {"method": "r²SCAN", "program": "dft", "energy_above_hull_meV_per_atom": 0, "magnetic_order": "antiferromagnetic"}, "notes_on_the_results": {"notes": ["In 10²¹ V/m², Vzz comes out as −23.3 (asymmetry 0.54) at Pa. That isn't given as a value, since the f shell may be partly filled, and this calculation can't be relied on for which of its orbitals are filled.", "The remaining notes are on the crystal's structure and ground state.", "The ground state's moments on protactinium are the spins alone, without the orbital moments that spin–orbit coupling brings. The real moments on protactinium, and their order, may be quite different, or they may vanish."]}, "run_times": {"this_property": ["r²SCAN single point with electric field gradients (10 atoms, 180 k-points, spin-polarised): 3.1 min on 4 vCPUs (Intel Xeon)."]}}